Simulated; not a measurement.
{"material": "Ruddlesden–Popper Sr₅Ti₄O₁₃ with 1 Zr for Ti in 2 formula units, stress-free", "wanted": "its permittivity, soft modes and gap, as a capacitor's dielectric", "series": ["Ruddlesden–Popper Sr₅Ti₄O₁₃ with n times 1 Zr for Ti, in the lowest arrangement found, stress-free: the share changes", "Ruddlesden–Popper Sr₅Ti₄O₁₃ with 1 M for Ti in 2 formula units, stress-free: M changes"], "method": "Plane-wave PAW DFT in VASP 6.6.1 (a patched build, r10), at 0 K and without spin, in a neutral periodic cell, Sr₁₀Ti₇ZrO₂₆. It has a cutoff of 600 eV, mostly the GW potentials, a correction for Pulay stress, and 16 k-points, moved a quarter of a step off Γ. The learned potential PET-MAD relaxed all 2 distinct arrangements of the added and missing atoms. It then searched for distortions from 35 shaken starts, and PBEsol relaxed its lowest 2 minima and went on from the lowest. Each functional relaxed the atoms and the lattice itself, and went on downhill wherever a vibration at Γ was unstable, alone or with a strain, whose stiffness was taken from the learned potential. So only distortions with this cell's period were tried. Force constants are by central differences: along all 129 directions in PBEsol, and along the soft and polar ones (30 in r²SCAN+rVV10 and 30 in the LDA) in the others, with PBEsol's between the rest. Optical permittivities and Born charges are by perturbation theory, which VASP doesn't have for meta-GGAs. So each permittivity that is labelled r²SCAN+rVV10 has that functional's structure and forces, but PBEsol's optical part and Born charges on that structure. For fields of 1 MV/cm, the atoms are relaxed at fixed strain under the field's forces on their zero-field Born charges, with the symmetry that the field leaves. Gaps are on a finer mesh through Γ. A hybrid's is for the r²SCAN+rVV10 structure, as PBEsol's gap there plus the hybrid's change from it on a coarse mesh. The dielectric-dependent hybrid is PBE0 with its share of exact exchange set to 1 over PBEsol's mean optical permittivity there.", "definitions": "Permittivities are relative and at fixed strain, for one domain with classical ions at 0 K, and have no part from moving walls, hopping defects or carriers. a, b and c are the conventional axes of the ideal Ruddlesden–Popper structure, as this cell deforms them. Where it shears them, values along a, b and c are along the three perpendicular directions that lie nearest to them. A mean is a third of the trace. A numerical range is for every force constant being 0.1 eV/Å² stiffer or softer, and a permittivity is given as over a value where a direction that carries a dipole is too flat to resolve. The permittivity between two fields is the change in electric displacement over the change in field, each applied to the relaxed cell. An axis's soft mode is the lowest transverse vibration that gives at least a tenth of the ions' permittivity along it, or else the one that gives most. Where several give about a tenth, a slight change in the forces can change which that is. A negative frequency is an imaginary one. A polar distortion is one that allows a polarisation which the ions on their ideal sites wouldn't, and may be only a dopant's off-centring. Shifts are from the nearest ideal sites, less the anions' mean shift. Their polarisation has no part from the electrons, and includes that of the atoms that move around a dopant or vacancy, which isn't ferroelectricity. Space groups hold within 0.012 Å, and coordinations are Hoppe's effective ones. A cell's framework is the bonds of the cations on Ti's sites, up to 1.3 times each one's mean length. The cell counts as its phase while it keeps most of the ideal framework's bonds, gains few others, and keeps roughly its shape, so it may be tilted, distorted, or rebuilt around a dopant.", "known_errors": ["Against measurements, where the first method is judged by marks that were set beforehand. In these checks alone, a cell with any polar distortion counts as having a 1/ε of 0, since none of the measured crystals is ferroelectric.", "1/ε of titanates and KTaO₃ at room temperature, in r²SCAN+rVV10, PBEsol and the LDA: 5 values are off by a mean 46%, 61% and 32%, or with signs −43%, −61% and −12% (mark 20%). That misses. Scored again afterwards, with each polar cell's own permittivity: 5 values are off by a mean 36%, 42% and 32%, or with signs −33%, −41% and −12%.", "1/ε of rutile, titanates and BaZrO₃ under 50 K, in r²SCAN+rVV10, PBEsol and the LDA: 6 values are off by a mean 32%, 49% and 31%, or with signs −27%, −49% and −2.7% (mark 20%). That misses.", "1/ε between undoped oxides or their axes, in r²SCAN+rVV10, PBEsol and the LDA: 20 changes are off by 23%, 24% and 26% of their mean size (mark 50%); the sign is right in 20, 20 and 20 of 20 (mark 80%). That passes. Scored again afterwards, with each polar cell's own permittivity: 20 changes are off by 24%, 26% and 26% of their mean size; the sign is right in 20, 19 and 20 of 20.", "1/ε with doping or alloying, in rutile, perovskites and MgO, where Al in rutile has only a sign, in r²SCAN+rVV10, PBEsol and the LDA: 7 changes are off by 132%, 122% and 136% of their mean size (mark 50%); the sign is right in 8, 5 and 7 of 10 (mark 80%). That misses. Scored again afterwards, with each polar cell's own permittivity: 7 changes are off by 62%, 72% and 63% of their mean size; the sign is right in 8, 6 and 7 of 10.", "Whether a crystal, alloy or strained film is ferroelectric when cold, in r²SCAN+rVV10, PBEsol and the LDA: it's right in 17, 15 and 17 of 19 (mark 80%). That passes.", "SrTiO₃'s permittivity between ±1 MV/cm at room temperature, from a fit that is probably extrapolated, and which of two directions in rutile a field lowers more, in r²SCAN+rVV10, PBEsol and the LDA: 1 value is off by 39%, 54% and 17%, or with signs 39%, 54% and 17% (mark 30%); the sign is right in 1, 1 and 1 of 1 (mark 100%). That misses.", "Undoped oxides' soft modes at room temperature, in r²SCAN+rVV10, PBEsol and the LDA: 11 values are off by a mean 17%, 27% and 15%, or with signs −14%, −27% and −9% (mark 15%). That misses.", "Undoped oxides' lattice constants at room temperature, in r²SCAN+rVV10, PBEsol and the LDA: 12 values are off by a mean 0.2%, 0.3% and 1.2%, or with signs −0.2%, −0.3% and −1.2% (mark 0.5%). That passes.", "Undoped oxides' optical permittivity, which for the first method is PBEsol's on its structure, in r²SCAN+rVV10, PBEsol and the LDA: 7 values are off by a mean 15%, 16% and 15%, or with signs 15%, 16% and 15% (mark 10%). That misses.", "Undoped oxides' gaps, mostly optical ones, in HSE06, the dielectric-dependent hybrid, r²SCAN+rVV10, PBEsol and the LDA: 18 values are off by a mean 8%, 6%, 29%, 42% and 40%, or with signs −2.6%, 3.0%, −29%, −42% and −40% (mark 10%); 11 changes are off by 38%, 20%, 38%, 48% and 43% of their mean size (mark 50%); the sign is right in 10, 11, 10, 9 and 10 of 11 (mark 80%). That passes.", "A ferroelectric cell's permittivity is that of one frozen domain. So a dopant or strain that makes it more polar can lower it here, and yet raise it at room temperature, by bringing the Curie point nearer. No such permittivity has a check against measurements.", "A finer k-mesh moved a soft mode's force constant by up to 0.1 eV/Å² in rutile, anatase and SrTiO₃, which is about 3% of a permittivity of 100, and 30% of one of 1,000. Equivalent axes can differ by as much. Four cases were repeated whole on finer meshes, which moved their gaps by under 1%.", "In the first 63 repeats in Quantum ESPRESSO, with other potentials, PBEsol's 1/ε differed by a median 3%. Soft crystals differed more: KTaO₃'s permittivity was about 330 here and 2,500 there, and BaO's 109 and 75.", "A doped cell is one arrangement, and not an average over them. So the arrangement, and the cell's shape, can decide the sign of a change, and of a trend with the share.", "The learned potential slightly favours polar forms. Of the first 135 cells that were searched again from another seed, two ended lower, by 1 and 4 meV per formula unit. "], "doubts": ["Some of these results are doubtful; see the notes after them."], "static_permittivity_along_a_b_c": {"r²SCAN+rVV10": [690, 670, 56.5], "LDA": [241, 246, 48.6]}, "mean_static_permittivity": {"r²SCAN+rVV10": 471, "LDA": 178}, "principal_static_permittivities": {"r²SCAN+rVV10": [56.5, 620, 740], "LDA": [48.6, 238, 249]}, "optical_permittivity_along_a_b_c": {"LDA": [5.67, 5.67, 5.52]}, "its_share_of_the_ions'_permittivity": {"r²SCAN+rVV10": [0.53, 0.22, 0.21], "LDA": [0.11, 0.17, 0.27]}, "gap_eV": {"r²SCAN+rVV10": 2.23, "LDA": 1.86, "HSE06": 3.37, "dielectric-dependent hybrid": 3.45}, "dielectric-dependent_hybrid's_share_of_exact_exchange": 0.179, "space_group": {"r²SCAN+rVV10": "C2, barely polar", "PBEsol": "P1, with a polar distortion", "LDA": "C2, barely polar"}, "a_b_c_A": {"r²SCAN+rVV10": [3.909, 3.909, 36.216], "LDA": [3.865, 3.865, 35.823]}, "angles_deg": {"r²SCAN+rVV10": [90.0, 90.0, 90.0], "LDA": [90.0, 90.0, 90.0]}, "volume_per_formula_unit_A3": {"r²SCAN+rVV10": 276.73, "LDA": 267.55}, "mean_polar_shift_of_Ti_along_a_b_c_A": {"r²SCAN+rVV10": [0.0, 0.0, 0.004], "LDA": [0.0, 0.0, 0.001]}, "polarisation_of_the_ions'_shifts_by_formal_charges_uC_per_cm2": {"r²SCAN+rVV10": 0.8, "LDA": 0.6}, "mean_angle_at_the_anions_that_join_octahedra_deg": {"r²SCAN+rVV10": 173.9, "LDA": 172.6}, "what_explains_them_in_r²SCAN+rVV10": {"by_element": {"Sr": {"mean_bond_A": 2.707, "shortest_bond_A": 2.463, "coordination": 10.1, "largest_shift_A": 0.11}, "Ti": {"mean_bond_A": 1.956, "shortest_bond_A": 1.925, "coordination": 6.0, "largest_shift_A": 0.13}, "Zr": {"mean_bond_A": 2.066, "shortest_bond_A": 2.063, "coordination": 6.0, "largest_shift_A": 0.01}, "O": {"largest_shift_A": 0.41}}, "framework's_bonds": {"ideal": 48, "lost": 0, "new": 0}, "valence_edge": {"over_the_mean_potential_at_the_oxygen_cores_eV": 122.06, "elements'_shares": {"O": 0.98}}, "conduction_edge": {"over_the_mean_potential_at_the_oxygen_cores_eV": 124.29, "elements'_shares": {"Ti": 0.95}}}, "changes": {"from": "Ruddlesden–Popper Sr₅Ti₄O₁₃, stress-free", "1000 over the mean static permittivity": {"r²SCAN+rVV10": -0.4, "LDA": 0.8, "methods_agree_on_the_sign": "no"}, "the permittivity between fields of ±1 MV/cm along the most polarisable axis": {"r²SCAN+rVV10": -23.0, "LDA": -20.0, "methods_agree_on_the_sign": "yes"}, "the gap, in eV": {"r²SCAN+rVV10": -0.02, "LDA": 0.02, "HSE06": -0.01, "dielectric-dependent hybrid": 0.06, "methods_agree_on_the_sign": "too close to tell"}}, "r²SCAN+rVV10_structure": {"cell_A": [[3.909, 3.909, 0.0], [3.909, -3.909, 0.0], [-1.955, -1.955, -18.108]], "fractional_positions": {"Sr": "0.2123 0.5000 0.4245; 0.1090 0.5000 0.2179; 0.0030 0.5000 0.0060; 0.7125 0.0000 0.4250; 0.2859 0.0000 0.5719; 0.6090 0.0000 0.2180; 0.3889 0.0000 0.7778; 0.5030 0.0000 0.0060; 0.7861 0.5000 0.5723; 0.8889 0.5000 0.7779", "Ti": "0.3339 0.5000 0.6679; 0.1639 0.0000 0.3278; 0.8347 0.0000 0.6694; 0.0550 0.0000 0.1101; 0.9450 0.0000 0.8900; 0.6647 0.5000 0.3293; 0.5567 0.5000 0.1134", "Zr": "0.4457 0.5000 0.8913", "O": "0.0890 0.2460 0.6706; 0.0813 0.7463 0.6706; 0.1347 0.2938 0.8913; 0.2394 0.8110 0.8913; 0.2805 0.5000 0.5611; 0.3883 0.5000 0.7767; 0.4124 0.2516 0.3269; 0.5893 0.2537 0.6706; 0.3176 0.2382 0.1121; 0.6519 0.1890 0.8913; 0.2179 0.0000 0.4358; 0.7810 0.0000 0.5621; 0.1097 0.0000 0.2194; 0.8902 0.0000 0.7804; 0.0014 0.0000 0.0028; 0.4151 0.7511 0.3269; 0.5816 0.7540 0.6706; 0.2942 0.7384 0.1121; 0.7566 0.7062 0.8913; 0.9145 0.7484 0.3269; 0.9118 0.2489 0.3269; 0.7945 0.7618 0.1121; 0.8179 0.2616 0.1121; 0.7181 0.5000 0.4362; 0.6098 0.5000 0.2197; 0.5028 0.5000 0.0057"}}, "notes_on_the_results": {"doubts": ["In r²SCAN+rVV10 and the LDA a vibration that carries a dipole is so soft that the static permittivity along b (the most polarisable axis in PBEsol) is uncertain by more than 20%.", "The cell has a polar distortion in PBEsol but not in r²SCAN+rVV10 and the LDA, so their static permittivities may lie on opposite sides of a polar instability.", "In PBEsol a field of 1 MV/cm seems to switch the cell to another polarisation or form, which may even lie slightly lower, so the permittivity between the fields includes that jump, and may not be reversible.", "In PBEsol the cell is polar, so its permittivity may be a frozen ferroelectric's, and far from that at room temperature."]}, "run_times": ["a search with the learned potential PET-MAD (44 atoms): 248 s on 16 vCPUs (Intel Xeon).", "PBEsol relaxation in VASP, 3 runs (44 atoms): 1,123 to 1,518 s each on 32 vCPUs (AMD EPYC).", "PBEsol forces on displaced atoms in VASP, 43 runs (44 atoms): 1,087 to 2,504 s each on 32 vCPUs (AMD EPYC, Intel Xeon).", "r²SCAN+rVV10 relaxation in VASP, 2 runs (44 atoms): 2,446 to 4,374 s each on 32 vCPUs (AMD EPYC, Intel Xeon).", "PBEsol permittivity and Born charges by perturbation theory in VASP, 2 runs (44 atoms): 5,892 to 6,148 s each on 32 vCPUs (Intel Xeon).", "r²SCAN+rVV10 forces on displaced atoms in VASP, 26 runs (44 atoms): 737 to 2,019 s each on 32 vCPUs (AMD EPYC, Intel Xeon).", "r²SCAN+rVV10 relaxation under constant forces in VASP, 3 runs (44 atoms): 2,050 to 2,976 s each on 32 vCPUs (AMD EPYC, Intel Xeon).", "r²SCAN+rVV10 levels on a fine mesh in VASP (44 atoms): 770 s on 32 vCPUs (Intel Xeon).", "PBEsol relaxation under constant forces in VASP, 5 runs (44 atoms): 482 to 1,452 s each on 32 vCPUs (AMD EPYC, Intel Xeon).", "PBEsol levels on a fine mesh in VASP, 2 runs (44 atoms): 339 to 376 s each on 32 vCPUs (Intel Xeon).", "LDA relaxation in VASP (44 atoms): 1,140 s on 32 vCPUs (Intel Xeon).", "LDA forces on displaced atoms in VASP, 10 runs (44 atoms): 671 to 1,928 s each on 32 vCPUs (AMD EPYC, Intel Xeon).", "LDA permittivity and Born charges by perturbation theory in VASP (44 atoms): 3,270 s on 32 vCPUs (AMD EPYC).", "LDA relaxation under constant forces in VASP, 2 runs (44 atoms): 553 to 1,301 s each on 32 vCPUs (Intel Xeon).", "LDA levels on a fine mesh in VASP (44 atoms): 742 s on 32 vCPUs (AMD EPYC).", "HSE06 single point in VASP (44 atoms): 3,263 s on 32 vCPUs (Intel Xeon).", "dielectric-dependent hybrid single point in VASP (44 atoms): 2,502 s on 32 vCPUs (AMD EPYC)."]}